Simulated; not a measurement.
{"formula": "C15H13BrCl2N2O3", "space_group": "P-1", "property": "spin–orbit splittings at the band edges", "method": {"name": "r²SCAN with spin–orbit coupling", "program": "dft", "known_error": "In our tests on 11 semiconductors with no atom heavier than tellurium, r²SCAN's split-off energies were typically 5% under the measured ones (in Carrier and Wei, arXiv:cond-mat/0403409), while its gaps are usually too narrow, and its spin splittings have had only one test against measurement (Sakano et al., arXiv:1205.3005)."}, "notes": ["The bands, and so the gap, were made self-consistent with spin–orbit coupling, with no atom moved.", "The crystal has an inversion, which with time reversal keeps every level twofold, so no band's spins are split.", "Coordinates of k are in the reciprocal axes of the conventional cell.", "The remaining notes are on the crystal's structure and ground state.", "In a crystal of molecules, the gap in r²SCAN+rVV10 was typically 35 to 45% narrower than by G₀W₀ in our tests."], "structure": {"cell": {"a": 3.804, "b": 12.344, "c": 16.699, "alpha": 73.91, "beta": 87.48, "gamma": 87.47}, "sites": [["C", "2i", 0.0117, 0.3858, 0.3359], ["C", "2i", 0.0607, 0.8469, 0.8876], ["C", "2i", 0.125, 0.1998, 0.0309], ["C", "2i", 0.1599, 0.316, 0.0014], ["C", "2i", 0.174, 0.3059, 0.2889], ["C", "2i", 0.201, 0.1852, 0.3422], ["C", "2i", 0.239, 0.155, 0.6899], ["C", "2i", 0.259, 0.1298, 0.9834], ["C", "2i", 0.3267, 0.3618, 0.9247], ["C", "2i", 0.3326, 0.2226, 0.6117], ["C", "2i", 0.374, 0.9378, 0.4178], ["C", "2i", 0.4202, 0.1753, 0.906], ["C", "2i", 0.4533, 0.2915, 0.8763], ["C", "2i", 0.4705, 0.8245, 0.4429], ["C", "2i", 0.4764, 0.0013, 0.3377], ["H", "2i", -0.0635, 0.4663, 0.2927], ["H", "2i", 0.0182, 0.306, 0.2352], ["H", "2i", 0.0586, 0.3704, 0.0386], ["H", "2i", 0.082, 0.1881, 0.7342], ["H", "2i", 0.1705, 0.9852, 0.802], ["H", "2i", 0.1942, 0.4015, 0.3798], ["H", "2i", 0.2229, 0.6494, 0.6281], ["H", "2i", 0.233, 0.0396, 0.0067], ["H", "2i", 0.2219, 0.9763, 0.4591], ["H", "2i", 0.3897, 0.7749, 0.5046], ["H", "2i", 0.4342, 0.3326, 0.2623], ["H", "2i", 0.5139, 0.1512, 0.2478], ["H", "2i", 0.4767, 0.8787, 0.1314], ["O", "2i", 0.0366, 0.9576, 0.8598], ["O", "2i", 0.0543, 0.1528, 0.4108], ["O", "2i", 0.2244, 0.7866, 0.8503], ["N", "2i", 0.3339, 0.0456, 0.7146], ["N", "2i", 0.3967, 0.1151, 0.3049], ["Br", "2i", 0.1827, 0.3761, 0.5796], ["Cl", "2i", 0.3533, 0.6526, 0.2206], ["Cl", "2i", 0.3769, 0.5056, 0.8901]], "relaxed_in": "r²SCAN+rVV10", "starting_structure": "a measured one from the Crystallography Open Database"}, "values": {"r²SCAN_gap_without_the_coupling_eV": 2.99, "r²SCAN_gap_with_the_coupling_eV": 2.99, "valence_top_at": "zone-boundary point k = (0, 0.5, 0)", "conduction_bottom_at": "zone-boundary point k = (0, 0.5, 0)", "valence_spin_splitting_meV": 0, "valence_spin_splitting_coefficient_α_eV_Å": 0, "conduction_spin_splitting_meV": 0, "conduction_spin_splitting_coefficient_α_eV_Å": 0}, "ground_state": {"method": "r²SCAN+rVV10", "program": "dft", "energy_above_hull_meV_per_atom": 258, "magnetic_order": "none"}, "notes_on_the_results": {"notes": ["Without the coupling, neither edge is a threefold level that lies clear of the other bands, so no split-off energy is given."]}, "run_times": {"this_property": ["r²SCAN single point, 2 runs (72 atoms): 10 s (16 k-points) and 17 s (60 k-points) on 16 vCPUs (AMD EPYC).", "r²SCAN single point with band energies, 2 runs (72 atoms, 16 k-points): 13 s (bands at 25 k-points) and 31 s (bands at 68 k-points) on 16 vCPUs (AMD EPYC).", "r²SCAN+SOC single point with band energies (72 atoms, 16 k-points, with a search for the band edges over many further k-points): 30 s on 16 vCPUs (AMD EPYC).", "Together these used 27 vCPU-minutes."]}}